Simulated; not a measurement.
{"formula": "CuSiO3", "space_group": "Pmma", "property": "core-level binding energy in X-ray photoemission", "of": {"line": "Si 2p3/2"}, "method": {"name": "HSE06 without the valence electrons' spin–orbit coupling, with a core electron taken out of one atom in a supercell of 80 atoms, and the valence electrons relaxed (ΔSCF)", "program": "dft", "known_error": "In our tests without moments, this calculation in HSE06 missed 25 measured lines of B to Ti by 0.45 eV on average, mostly on the low side."}, "notes": ["The spins were started in the crystal's antiferromagnetic order.", "Counted from the valence band's top, an energy tells as much of that top as of the atom's charge, and a spectrum that is counted from the Fermi level would lie higher.", "The energies are the calculation's own, with no measured line to set their scale. In the supercell, the DFT code's search for a lower state of the electrons was off. Satellites, vibrations and surfaces are left out.", "The remaining notes are on the crystal's structure and ground state.", "A non-collinear magnetic order, of which none was calculated, may be lower.", "Without a U, the gap in r²SCAN+rVV10 of a compound with moments on an open d shell can be several times too narrow.", "r²SCAN+rVV10 can choose the wrong magnetic order, or give one to a crystal that really has none."], "structure": {"cell": {"a": 8.578, "b": 2.833, "c": 4.613}, "sites": [["Cu", "2a", 0, 0, 0], ["Si", "2f", 0.25, 0.5, 0.4125], ["O", "2e", 0.25, 0, 0.6014], ["O", "4j", 0.0937, 0.5, 0.2165]], "relaxed_in": "r²SCAN+rVV10", "starting_structure": "a calculated one from the Materials Project"}, "values": {"binding_energy_from_the_valence_band_top_eV": 99.7, "counted_from": "the valence band's top"}, "ground_state": {"method": "r²SCAN+rVV10", "program": "dft", "energy_above_hull_meV_per_atom": 56, "magnetic_order": "antiferromagnetic"}, "notes_on_the_results": {"notes": ["The same calculation in plain r²SCAN gives 102.61 eV. Part of that difference is the core's own, and alike in all of the element's crystals.", "The hole leaves the supercell charged. The DFT code adds 0.62 eV for its periodic images, with the electrons' permittivity of 3.2 to 4.0 that it gives in PBEsol+U.", "The remaining notes are on the crystal's structure and ground state.", "An estimate puts this formula's other structure higher. It rests on a stored DFT result in the DFT code's r²SCAN, shifted by a fit to the scale of the DFT code's r²SCAN+rVV10. Only the shift depends on a structure that a learned potential relaxed."]}, "run_times": {"this_property": ["HSE06 single point (40 atoms, 32 k-points, spin-polarised): 57 s on 16 vCPUs (AMD EPYC).", "PBEsol+U DFPT permittivity and Born charges with their ground state (40 atoms, 48 k-points, 4×4×4 k-mesh for the field's response in a reduced basis, spin-polarised): 6.7 min on 32 vCPUs (AMD EPYC).", "pydefect, image-charge correction: 2 s on 4 vCPUs (AMD EPYC).", "HSE06 ΔSCF core-level binding energy from a ground state and a core-hole run (80 atoms, 16 k-points, spin-polarised): 56 min on 32 vCPUs (AMD EPYC).", "r²SCAN+rVV10 single point (40 atoms, 32 k-points, spin-polarised): 15 s on 16 vCPUs (AMD EPYC).", "r²SCAN single point (40 atoms, 32 k-points, spin-polarised): 8 s on 16 vCPUs (AMD EPYC).", "r²SCAN ΔSCF core-level binding energy from a ground state and a core-hole run (80 atoms, 16 k-points, spin-polarised): 3.5 min on 16 vCPUs (AMD EPYC).", "Together these used 35 vCPU-hours."]}}